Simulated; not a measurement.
{"formula": "Fe3Pt2", "space_group": "Fdd2", "property": "Bader charges", "method": {"name": "r²SCAN, with Bader's analysis of the density", "program": "our DFT code", "known_error": "In our tests on over 100 crystals, our DFT code's and VASP's mean charges of an element differed by 0.01 e in the median, and by about 0.3 e at most, in perchlorates, where our DFT code's match a calculation with all the electrons."}, "notes": ["Sites are numbered by element in the order of the structure's list, and are given only where an element's atoms differ by 0.05 e or more.", "A Bader charge is not an oxidation state: in a salt it's usually smaller, and in an alloy it also counts how the atoms share the space.", "Our own script averages the atoms' charges, and gives any maximum of the density on a bond between two like atoms of a non-metal or metalloid to those atoms.", "Electrons between the atoms, as in an electride, count as an atom's unless the density has a maximum there.", "The values leave out spin–orbit coupling.", "The remaining notes are on the crystal's structure and ground state.", "r²SCAN puts the magnetic metals Cr, Fe and Co too low in energy beside many of their compounds, so one that has been made can seem unstable, most of all where that element is among its competing phases.", "r²SCAN can give a metal moments that are too large, or that the real one lacks, and can choose the wrong order."], "caution": "The crystal's structure or ground state is in some doubt; see the notes after the results.", "structure": {"cell": {"a": 8.852, "b": 12.871, "c": 4.84}, "sites": [["Fe", "8a", 0, 0, 0], ["Fe", "16b", 0.0277, 0.1007, 0.4605], ["Pt", "16b", 0.0247, 0.1979, 0.9432]], "relaxed_in": "r²SCAN", "starting_structure": "a calculated one from the Alexandria database"}, "values": {"mean_charges_e": {"Fe": 0.63, "Pt": -0.94}, "charges_of_unlike_sites_e": {"Fe1": 0.69, "Fe2": 0.59}, "mean_basin_volumes_Å3": {"Fe": 10.6, "Pt": 18.6}}, "ground_state": {"method": "r²SCAN", "program": "our DFT code", "energy_above_hull_meV_per_atom": 108, "magnetic_order": "ferromagnetic"}, "notes_on_the_results": {"notes": ["The remaining notes are on the crystal's structure and ground state.", "The search of magnetic orders also led to another form, with space group Cc and 13.74 Å³ per atom, which is 11 meV per atom lower.", "Another structure of this formula, one built by analogy with a form of Fe₃Ni₂, in space group P4/mmm, lies 91 meV per atom below the crystal."]}, "run_times": {"this_property": ["Our DFT code, r²SCAN single point with Bader charges (10 atoms, 675 k-points, spin-polarised): 60 s on 16 vCPUs (AMD EPYC)."]}}